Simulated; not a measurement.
{"fragment": "cyclo[CH2CH2CHCHCH2CHCHCH]", "formula": "C8H11", "face": "Ir(100)", "about": "Part of a network of reactions for the thermal atomic layer deposition of Ir on itself. The slab was cut from the crystal at rev-vdW-DF2's lattice (a = 3.859 Å), and is 7.7 Å thick, with its lowest 60% of atoms held. In rev-vdW-DF2 its surface energy is 22% above that of the lowest face that was tried, (111). In rev-vdW-DF2's tests of this slab with Cl, CO and an adatom, a finer k-mesh than the energies' moved an energy of adsorption by up to 0.009 eV (0.5%), a wider cell (where the site was the same) by 0.02 eV (0.9%), and more held layers by 0.06 eV (3.3%), where the percentages are of those energies' mean size. This face is as it was cut. A real clean Ir(100) takes on a denser, nearly hexagonal top layer, which many adsorbates undo, and which wasn't calculated.", "method": "Plane-wave PAW DFT. rev-vdW-DF2 made the structures and vibrations, from starts that learned potentials proposed, and r²SCAN+rVV10, optB88-vdW and RPBE are single points on those structures. optB88-vdW is close kin to rev-vdW-DF2, so their agreement shows little, and RPBE has no dispersion, so it binds large fragments too weakly. A star marks what is adsorbed. Each fragment is alone in its cell on a clean face, where a film that grows is crowded and rough. Energies are electronic, with no zero-point energy unless they say so. The slab is Ir80, with its lowest 48 atoms held, in a cell of 1.19 nm² by 25 Å, with a dipole correction. Its k-mesh is 2×2 shifted for structures and 3×3 shifted for energies, which are extrapolated from a Gaussian smearing of 0.2 eV. Each energy had a search for lower electronic states. rev-vdW-DF2's also tested for a magnet, and the other methods have spin only where it found one. Free molecules and solids were relaxed in rev-vdW-DF2 too, in cells and meshes of their own, and each method has one cutoff for them and the slab. Atoms count as bonded within 1.22 times the sum of their covalent radii plus 0.1 Å, and hollows of different stacking aren't told apart. Wavenumbers are with the slab held still, so by the reduced mass the stretch of a bond to one of its atoms is too low, by up to about half where that atom is much the lighter.", "search": "The learned potential PET-MAD relaxed 112 starts, which were made by docking it at random sites. It then tried 96 changes to the lowest. Another learned potential relaxed 144 more starts. DFT relaxed 3 of the proposed structures.", "known_errors": ["Against 9 binding energies of H, O and small molecules on Ru, Rh and Ir, derived from measurements, the mean absolute error was 0.33 eV (29% of the mean size) in rev-vdW-DF2, 0.49 (43%) in r²SCAN+rVV10, 0.33 (29%) in optB88-vdW and 0.29 (25%) in RPBE. In rev-vdW-DF2, all of them were too strong. RPBE's error is mostly that of NH₃ and two alkanes, which it binds too weakly or not at all. In rev-vdW-DF2, 7 differences between them of over 0.2 eV (0.61 on average) were 25% off, and 100% had the right sign. So rev-vdW-DF2 missed our pass mark (0.2 eV and 25%, with differences under 50% off and 85% right in sign). Trends between faces are barely tested. No measured case had a halogen, a precursor or a large ligand, or was on Mo or a compound.", "A random 75 early fragments were searched again, about three times as hard and from another seed. In rev-vdW-DF2 that found a state over 0.1 eV lower (3% of a mean formation energy) in 6 of them, by at most 0.8 eV. The larger ones among them had had about 50 to 65 starts on PET-MAD, where later ones have 112."], "first_starts_that_became_something_else_on_PET-MAD": {"cyclo[CCHCH2CH2CHCHCH2CH]* + H*": 10, "cyclo[CCH2CH2CHCHCHCH2CH]* + H*": 10, "cyclo[CCH2CHCHCH2CH2CHCH]* + H*": 8, "cyclo[CCH2CHCHCHCH2CH2CH]* + H*": 3, "others": 8}, "formation_energy_eV": {"reaction": "8 CH4(g) → cyclo[CH2CH2CHCHCH2CHCHCH]* + 10.5 H2(g)", "rev-vdW-DF2": 5.28, "r²SCAN+rVV10": 5.83, "optB88-vdW": 5.36, "RPBE": 8.41, "range": "3.13 eV, 50% of their mean size (0.55 eV without RPBE)", "signs": "agree"}, "in_rev-vdW-DF2": {"bonded": "C to 1 Ir (×5)", "bonds_to_the_slab_Å": {"C1–Ir(s)": [2.48], "C3–Ir(s)": [2.16], "C8–Ir(s)": [2.13], "C10–Ir(s)": [2.16], "C18–Ir(s)": [2.15]}, "own_bonds_Å": {"C1–C3": 1.45, "C3–C5": 1.52, "C5–C8": 1.52, "C8–C10": 1.5, "C10–C12": 1.52, "C12–C15": 1.53, "C1–C18": 1.45, "C15–C18": 1.51}, "bader_charge_e": -0.11, "bader_charges_e": {"C1": -0.1, "C3": -0.08, "C5": 0.06, "C8": -0.1, "C10": -0.1, "C12": 0.05, "C15": 0.05, "C18": -0.09}, "work_function_eV": {"clean": 5.81, "with_it": 4.69}, "d_band_centre_of_the_bonded_atoms_when_clean_eV": -2.02, "largest_move_of_a_slab_atom_Å": 0.12, "wavenumbers_cm-1": "74 106 120 157 216 293 295 321 327 406 416 510 540 567 624 699 725 774 795 808 862 887 900 947 981 990 999 1014 1049 1128 1155 1206 1210 1215 1259 1275 1284 1309 1330 1343 1364 1389 1393 1402 1419 1430 2833 2840 2882 2890 2910 2911 2960 2961 2964 2978 2991", "poses_and_their_eV_above_it_on_the_structures_mesh": [["C to 1 Ir (×5)", 0.0], ["C to 1 Ir (×5)", 0.22]], "structure_Å": "C1 0.00 0.00 2.15; H2 1.09 -0.13 2.13; C3 -0.69 -1.27 2.24; H4 0.00 -2.04 2.60; C5 -2.08 -1.48 2.81; H6 -2.08 -1.13 3.87; H7 -2.23 -2.57 2.85; C8 -3.28 -0.89 2.09; H9 -4.19 -1.41 2.43; C10 -3.52 0.60 2.10; H11 -4.62 0.75 2.17; C12 -2.87 1.43 3.21; H13 -2.85 0.79 4.11; H14 -3.56 2.25 3.44; C15 -1.50 2.07 3.02; H16 -1.09 2.28 4.03; H17 -1.63 3.05 2.54; C18 -0.37 1.39 2.26; H19 0.54 1.99 2.41; Ir(s) -0.47 1.33 0.10; Ir(s) -0.50 -1.47 0.09; Ir(s) -3.24 -1.43 0.03; Ir(s) -3.24 1.27 0.07"}, "run_times": ["a search for a fragment's poses with the learned potential PET-MAD (99 atoms): 884 s on 16 vCPUs (AMD EPYC).", "relaxations with a learned potential, and not DFT (99 atoms): 27 s on one shared H100.", "rev-vdW-DF2 relaxation of a slab, 4 runs (80 to 99 atoms): 58 to 318 s each on 16 vCPUs (AMD EPYC, Intel Xeon).", "rev-vdW-DF2 single point on a slab, with a search for lower electronic states, 3 runs (80 to 99 atoms): 29 to 641 s each on 16 vCPUs (AMD EPYC).", "r²SCAN+rVV10 single point on a slab, with a search for lower electronic states, 2 runs (80 to 99 atoms): 193 to 607 s each on 16 vCPUs (AMD EPYC, Intel Xeon).", "optB88-vdW single point on a slab, with a search for lower electronic states, 2 runs (80 to 99 atoms): 49 to 141 s each on 16 vCPUs (AMD EPYC, Intel Xeon).", "RPBE single point on a slab, with a search for lower electronic states, 2 runs (80 to 99 atoms): 56 to 72 s each on 16 vCPUs (AMD EPYC).", "rev-vdW-DF2 force constants of an adsorbate by finite differences in the DFT code, 4 runs (99 atoms): 881 to 1,508 s each on 16 vCPUs (AMD EPYC, Intel Xeon)."]}